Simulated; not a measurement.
{"formula": "KCo2Cr3S8", "space_group": "C2/m", "property": "relaxed structure and formation energy", "method": {"name": "r²SCAN", "program": "dft", "known_error": "On compounds other than oxides and halides in our tests, it missed measured formation enthalpies by 0.06 eV per atom and volumes by 1.6% on average. Its competing phases and elements may have used any of our builds. Put on one zero, their energies agreed within 0.13 meV per atom in nine of ten, but about one magnetic run in fifty ended in another state."}, "notes": ["A learned potential took the relaxation's first steps, and DFT finished it. No distortion of lower symmetry was looked for, except any that an order of spins or orbitals brings, so the crystal may be unstable against one.", "The hull is built from a list of measured and predicted phases of these elements, in the same method. Most of those were relaxed by a learned potential and then loosely by DFT, which in a few left the potential's cell as it was.", "In our tests the cohesive energies of 22 transition metals missed by 0.4 eV per atom on average, and a compound carries its elements' errors in proportion.", "A label such as Cr1 counts that element's sites, in the structure's order.", "Our list of phases has no other structure of this formula, so none was compared.", "Its gap is called direct or indirect in the zone of the magnetic cell, which is twice as large as the crystal's primitive cell and folds its bands.", "r²SCAN can choose the wrong magnetic order, or give one to a crystal that really has none."], "caution": "Some of these results are doubtful; see the notes after them.", "structure": {"cell": {"a": 17.839, "b": 3.385, "c": 8.34, "beta": 105.09}, "sites": [["K", "2a", 0, 0, 0], ["Co", "4i", 0.2057, 0, 0.8321], ["Cr", "2d", 0, 0.5, 0.5], ["Cr", "4i", 0.1579, 0, 0.4761], ["S", "4i", 0.0785, 0, 0.6625], ["S", "4i", 0.2608, 0, 0.3357], ["S", "4i", 0.32, 0, 0.0145], ["S", "4i", 0.4158, 0, 0.6836]], "relaxed_in": "r²SCAN", "before_relaxation": {"source": "a calculated one, made by putting other elements into a structure from the Materials Project or the Crystallography Open Database and relaxing it with the learned potential PET-OMat", "space_group": "C2/m", "cell": {"a": 17.972, "b": 3.45, "c": 8.259, "beta": 105.63}, "sites": [["K", "2a", 0, 0, 0], ["Co", "4i", 0.2062, 0, 0.8265], ["Cr", "2d", 0, 0.5, 0.5], ["Cr", "4i", 0.1587, 0, 0.4762], ["S", "4i", 0.0778, 0, 0.6605], ["S", "4i", 0.2603, 0, 0.3362], ["S", "4i", 0.3185, 0, 0.0195], ["S", "4i", 0.4145, 0, 0.68]]}}, "values": {"formation_energy_eV_per_atom": -0.918, "energy_above_hull_meV_per_atom": 26, "cohesive_energy_eV_per_atom": 4.09, "band_gap_eV": 0.98, "gap_is_direct": false, "least_direct_gap_eV": 1.09, "density_g_per_cm3": 3.89, "volume_Å3_per_atom": 17.37, "magnetic_order": "antiferromagnetic", "kind_of_order_is_decided_in_this_method": true, "net_moment_μB_per_formula_unit": 0.0, "dimensions_of_bonding": 3, "is_polar": false, "nearest_neighbours_Å": {"Co–S": 2.2, "Cr–S": 2.34, "K–S": 3.17}, "neighbours": {"K": "10 S (4 at 3.17, 2 at 3.46 and 4 at 3.66 Å) and 2 K at 3.39 Å", "Co": "6 S at 2.20 to 2.37 Å and 1 Cr at 2.87 Å [CoS₆ octahedron, angles 84 to 98°]", "Cr1": "6 S (4 at 2.38 and 2 at 2.41 Å) [CrS₆ octahedron]", "Cr2": "6 S at 2.34 to 2.50 Å and 1 Co at 2.87 Å [CrS₆ octahedron, angles 85 to 96°]", "S1": "1 Co at 2.34 Å, 3 Cr (1 at 2.36 and 2 at 2.38 Å) and 1 K at 3.46 Å", "S2": "2 Co at 2.37 Å and 3 Cr (1 at 2.42 and 2 at 2.50 Å)", "S3": "3 Co (1 at 2.20 and 2 at 2.24 Å) and 2 K at 3.66 Å", "S4": "3 Cr (2 at 2.34 and 1 at 2.41 Å) and 2 K at 3.17 Å"}, "shortest_distances_of_other_pairs_Å": {"Co–Co": 3.3, "Cr–Cr": 3.34}, "lowest_mixture_of_other_formulas": [{"formula": "KCr3S5", "space_group": "C2/m", "share_of_atoms": 0.643, "formation_energy_eV_per_atom": -1.182, "structure_is_from": "the Materials Project"}, {"formula": "Co3S4", "space_group": "Fd-3m", "share_of_atoms": 0.25, "formation_energy_eV_per_atom": -0.541, "structure_is_from": "the Materials Project"}, {"formula": "CoS2", "space_group": "Pa-3", "share_of_atoms": 0.107, "formation_energy_eV_per_atom": -0.46, "structure_is_from": "the Materials Project"}], "energy_above_that_mixture_meV_per_atom": 26}, "notes_on_the_results": {"notes": ["Through its 6 S, Co shares a face with 1 Cr, edges with 4 Co, and corners with 6 Cr. Through its 6 S, Cr1 shares edges with 6 Cr, and corners with 4 Co. Through its 6 S, Cr2 shares a face with 1 Co, edges with 6 Cr, and corners with 4 Co. That count leaves out K.", "The formation energy is relative to bcc K, ferromagnetic fcc Co (lower in r²SCAN than its usual form), antiferromagnetic bcc Cr and orthorhombic S₈.", "In its magnetic order, a distortion shifts atoms by up to 0.05 Å, which is averaged out in the structure that is given.", "Without a U, the gap in r²SCAN of a compound with moments on an open d shell can be several times too narrow."]}, "run_times": {"relaxation_and_ground_state": ["The learned potential PET-OMat, first guess at the structure, which DFT may not use (14 atoms): 10 s on 4 vCPUs (Intel Xeon).", "r²SCAN single point, 6 runs (14 atoms): from 11 s (60 k-points, light settings) to 28 s (60 k-points, spin-polarised) on 4 vCPUs (Intel Xeon), summing to 1.9 min.", "r²SCAN single point, 17 runs (spin-polarised): from 10 s (28 atoms, 30 k-points, light settings) to 72 s (28 atoms, 96 k-points) on 16 vCPUs, summing to 5.9 min.", "r²SCAN relaxation, 4 runs (spin-polarised, 6 steps): from 11 s (14 atoms, 96 k-points) to 54 s (28 atoms, 24 k-points) on 16 vCPUs, summing to 2.1 min.", "r²SCAN single point with band energies, 3 runs (28 atoms, 96 k-points, spin-polarised): from 73 s (bands at 15 k-points) to 2.2 min (bands at 94 k-points) on 16 vCPUs (Intel Xeon), summing to 5.5 min.", "Together these used 3.7 vCPU-hours."]}}